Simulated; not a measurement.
{"material": "amorphous SiO₂/largely crystalline HfO₂ with an oxide layer of 50% Po and 50% Ti", "family": "dipole layers between amorphous silica and largely crystalline hafnia", "design": {"dopant": "Po", "codopant": "Ti", "share": 50}, "added_cations_1e14_per_cm2": {"Po": 3.63, "Ti": 3.63}, "method": "Learned potentials made this structure. NEP89 quenched the two films, and PET-MAD relaxed them, and then, with every mass set to 25 u, melted the middle of the stack at 5000 K, held it at 3200 K for 4.5 ps, cooled it to 1400 K in 9 ps and then to 100 K, and relaxed it. r²SCAN at 500 eV (PAW, Γ point, dipole correction) then relaxed it for up to 12 steps, towards 0.12 eV/Å. Atoms tagged 0 stayed where the potentials put them, and those tagged 2 moved as one body. The undoped stacks' and crystalline oxides' values were calculated beforehand in the DFT code, with the same PAW files. A threshold shift is the vacuum step of a blank, which is the same stack with a layer of HfO₂, less this stack's.", "check_against_measurements": "This method missed its check: for six elements, differences between mean shifts were 0.32 V off, where 0.25 was allowed and predicting no change gives 0.44. That supports a large change's direction, and not its size. The other quantities are unchecked. No measured shift was compared for Po. Measured with Ti alone, in other stacks: about +0.25 V for 1 nm of its oxide (Maeng et al., Applied Physics Letters 96, 082905, 2010).", "limits": "There is no silicon channel, gate metal or fixed charge, and the layer was put at the interface by hand. The potentials have no explicit long-range electrostatics. PET-MAD's energies favour large dipoles more than r²SCAN's do, so it probably exaggerates differences between layers. The slab's free faces can set its gap. The melt's height is fixed by an assumed volume for each oxide, which the added thickness mostly repeats.", "note": "This is one small glass. Its step scatters from glass to glass by 0.6 to 1.2 V, depending on the layer, so only the mean of many is a prediction. A state's shares are as the DFT code divides it among the atoms, and another division would give other shares.", "zero_of_the_shifts": "The blank only adds HfO₂ to HfO₂, which should shift nothing, yet its vacuum step lies 0.26 ± 0.05 V from that of the stack with no layer, for an unknown cause. So the zero of these shifts is unsure by about that much, and those from the blank were mostly more negative than the measured ones.", "threshold_shift_of_all_cells_V": {"mean": -0.823, "standard_error": 0.069, "cells": 125, "mean_from_the_stack_with_no_layer": -0.55}, "r2SCAN": {"vacuum_step_hafnia_less_silica_eV": -0.779, "slab_gap_eV": 2.75, "highest_filled_state_shares": {"O": 0.95, "Si": 0.0, "Hf": 0.05, "Po": 0.0, "Ti": 0.0}, "lowest_empty_state_shares": {"O": 0.21, "Si": 0.01, "Hf": 0.01, "Po": 0.07, "Ti": 0.69}, "threshold_shift_V": -0.916, "largest_force_left_eV_per_angstrom": 0.094, "dopants": {"Po": {"effective_coordination_number": 3.83, "oxygen_bond_angstrom": 2.092, "share_of_its_oxygens_on_Si": 0.0, "share_of_its_oxygens_on_Hf": 0.8}, "Ti": {"effective_coordination_number": 4.13, "oxygen_bond_angstrom": 1.867, "share_of_its_oxygens_on_Si": 0.56, "share_of_its_oxygens_on_Hf": 0.19}}, "Si_O_Si_bridges": 42, "oxygens_on_one_Si": 12, "O_O_bonds": 0}, "structure_from_the_learned_potentials": {"cell_angstrom": [10.5, 10.5, 29.0], "elements": "O O O O O Si Si O O O O O O O Si O O Si O O O Si Si Si Si O O Si O O O Si O Si O O O O O O O Si O O O Si O Si O O Si Si O O Si O Si O O Si Si O O O Si O Si O O Si O Si O O O O Hf Hf O Hf Hf O O O O O O O O Hf O O Hf Hf O Hf O Hf Hf O O O Hf O Hf Hf O Hf O Hf O O O O Hf O Hf Hf O Hf O Hf O Hf O O O O O O O O O O O O O O O Hf Hf Hf O O Po O Ti Po O O O Ti Ti O O O O O O O O Po Po O O Ti O O", "tags": "000100001100000111100001011101001111100100100110101111101101001110011110211212212211111222212122211111211222112122121222111211122212112221212112111111111111111111111111", "positions_angstrom": [[8.595, 2.858, 5.069], [7.49, 2.323, 7.379], [4.572, 2.184, 7.664], [4.694, 6.045, 11.645], [8.938, 7.068, 8.32], [7.246, 3.088, 5.97], [4.482, 1.883, 6.074], [7.182, 4.684, 6.253], [6.256, 1.899, 9.896], [4.628, 10.488, 9.38], [0.291, 10.341, 7.734], [3.583, 8.041, 5.617], [9.866, 8.601, 6.027], [5.073, 6.066, 6.181], [10.054, 2.414, 5.671], [10.033, 4.977, 11.428], [2.043, 5.457, 11.847], [4.816, 1.591, 9.185], [2.135, 9.964, 14.328], [5.875, 2.416, 5.39], [7.478, 7.368, 6.219], [3.532, 6.531, 6.221], [8.811, 2.454, 8.301], [4.432, 7.659, 11.713], [6.568, 6.095, 6.756], [8.934, 3.712, 9.293], [2.066, 9.612, 10.182], [3.093, 2.852, 16.198], [2.935, 6.519, 7.742], [3.429, 4.82, 9.738], [10.207, 0.818, 5.333], [3.209, 9.513, 6.205], [2.54, 1.348, 12.452], [0.73, 9.142, 10.988], [0.583, 10.095, 12.286], [3.887, 3.673, 12.202], [8.987, 1.141, 9.225], [2.65, 5.409, 5.407], [6.499, 6.269, 8.377], [3.636, 2.146, 10.168], [4.184, 0.282, 5.829], [2.167, 3.931, 5.948], [1.009, 5.774, 9.42], [8.343, 9.506, 7.846], [10.048, 2.59, 7.281], [7.682, 6.781, 9.368], [5.183, 1.44, 12.244], [9.527, 10.202, 8.743], [7.786, 5.642, 10.497], [0.786, 3.398, 5.245], [3.505, 4.988, 11.345], [1.429, 0.542, 13.317], [9.945, 9.399, 10.048], [4.099, 8.101, 10.18], [0.753, 5.966, 11.013], [2.064, 4.099, 7.583], [3.462, 9.37, 9.383], [3.208, 7.884, 12.74], [1.741, 9.798, 5.609], [8.675, 4.325, 10.768], [8.673, 8.107, 7.051], [3.147, 9.31, 7.807], [0.592, 7.549, 11.282], [8.686, 7.283, 15.578], [7.388, 8.672, 11.754], [3.262, 2.797, 5.544], [2.335, 5.307, 8.654], [7.392, 8.117, 10.225], [5.808, 8.366, 12.252], [3.776, 2.096, 11.786], [7.506, 10.312, 11.699], [0.245, 10.005, 6.143], [4.0, 2.866, 23.864], [5.317, 2.74, 20.235], [0.893, 4.726, 18.556], [1.558, 2.865, 23.925], [9.108, 1.14, 19.823], [2.707, 4.615, 23.499], [9.207, 8.114, 21.91], [0.687, 9.798, 18.421], [0.119, 6.364, 22.4], [9.248, 9.87, 23.861], [5.028, 6.255, 20.306], [3.446, 2.624, 17.782], [0.174, 7.75, 17.738], [7.279, 0.544, 19.614], [7.984, 5.471, 13.526], [9.247, 2.869, 23.863], [6.806, 2.867, 23.918], [2.706, 1.114, 23.498], [6.487, 1.117, 22.1], [6.141, 8.335, 18.787], [7.953, 4.616, 23.492], [4.33, 4.397, 19.699], [1.558, 9.863, 23.923], [0.121, 2.866, 22.394], [9.21, 1.123, 21.907], [1.44, 2.598, 18.642], [4.009, 1.209, 19.694], [4.79, 9.947, 20.343], [2.785, 3.09, 20.061], [2.494, 6.918, 15.916], [2.706, 8.113, 23.5], [3.633, 4.195, 15.558], [1.829, 6.515, 17.72], [5.369, 6.367, 22.39], [6.483, 4.617, 22.101], [7.954, 8.116, 23.492], [8.258, 3.03, 19.241], [7.523, 3.504, 17.41], [3.959, 1.117, 21.913], [5.242, 5.985, 14.408], [6.807, 6.367, 23.916], [4.0, 9.869, 23.87], [6.676, 10.083, 18.064], [3.958, 8.121, 21.914], [4.407, 8.075, 19.743], [7.956, 1.117, 23.49], [1.235, 1.116, 22.109], [0.122, 9.864, 22.394], [5.818, 4.364, 18.106], [9.593, 4.572, 19.59], [4.683, 0.186, 17.848], [5.369, 2.866, 22.392], [7.234, 1.488, 16.971], [2.146, 0.668, 19.225], [0.057, 2.799, 20.254], [1.233, 4.617, 22.113], [1.56, 6.364, 23.931], [4.003, 6.367, 23.867], [10.375, 10.012, 20.263], [6.808, 9.867, 23.918], [4.328, 8.732, 15.095], [2.585, 7.989, 18.882], [9.204, 4.622, 21.908], [3.956, 4.62, 21.91], [9.248, 6.366, 23.872], [1.432, 2.978, 16.391], [1.235, 8.111, 22.112], [3.629, 10.303, 16.127], [5.368, 9.867, 22.395], [4.92, 5.378, 16.535], [3.572, 5.542, 18.124], [6.485, 8.118, 22.102], [6.254, 7.956, 14.856], [10.381, 1.189, 18.159], [0.105, 3.275, 15.037], [8.668, 7.357, 18.033], [9.481, 6.526, 19.857], [8.804, 9.499, 17.979], [1.938, 9.863, 16.883], [2.285, 8.015, 14.352], [9.393, 6.69, 14.091], [7.228, 1.838, 13.813], [8.789, 5.029, 17.742], [9.038, 2.842, 15.846], [10.391, 4.942, 14.559], [0.484, 1.703, 14.002], [5.994, 7.076, 16.638], [7.919, 3.202, 11.666], [6.695, 9.833, 15.881], [6.37, 4.367, 13.687], [8.179, 0.853, 15.257], [3.554, 1.595, 15.322], [6.483, 4.146, 15.718], [6.893, 1.526, 11.622], [8.401, 8.017, 12.834], [0.61, 7.529, 14.033]]}, "structure_after_r2SCAN": {"cell_angstrom": [10.5, 10.5, 29.0], "elements": "O O O O O Si Si O O O O O O O Si O O Si O O O Si Si Si Si O O Si O O O Si O Si O O O O O O O Si O O O Si O Si O O Si Si O O Si O Si O O Si Si O O O Si O Si O O Si O Si O O O O Hf Hf O Hf Hf O O O O O O O O Hf O O Hf Hf O Hf O Hf Hf O O O Hf O Hf Hf O Hf O Hf O O O O Hf O Hf Hf O Hf O Hf O Hf O O O O O O O O O O O O O O O Hf Hf Hf O O Po O Ti Po O O O Ti Ti O O O O O O O O Po Po O O Ti O O", "tags": "000100001100000111100001011101001111100100100110101111101101001110011110211212212211111222212122211111211222112122121222111211122212112221212112111111111111111111111111", "positions_angstrom": [[8.595, 2.858, 5.069], [7.49, 2.323, 7.379], [4.572, 2.184, 7.664], [4.679, 6.144, 11.68], [8.938, 7.068, 8.32], [7.246, 3.088, 5.97], [4.482, 1.883, 6.074], [7.182, 4.684, 6.253], [6.217, 2.004, 9.925], [4.597, 10.542, 9.405], [0.291, 10.341, 7.734], [3.583, 8.041, 5.617], [9.866, 8.601, 6.027], [5.073, 6.066, 6.181], [10.054, 2.414, 5.671], [10.055, 4.973, 11.38], [2.05, 5.533, 11.85], [4.803, 1.642, 9.197], [2.09, 10.253, 14.285], [5.875, 2.416, 5.39], [7.478, 7.368, 6.219], [3.532, 6.531, 6.221], [8.811, 2.454, 8.301], [4.435, 7.771, 11.708], [6.568, 6.095, 6.756], [8.905, 3.734, 9.271], [2.049, 9.622, 10.189], [3.067, 3.282, 15.974], [2.935, 6.519, 7.742], [3.442, 4.873, 9.744], [10.207, 0.818, 5.333], [3.209, 9.513, 6.205], [2.403, 1.556, 12.348], [0.708, 9.183, 11.0], [0.536, 10.205, 12.248], [3.921, 3.758, 12.177], [8.998, 1.145, 9.222], [2.65, 5.409, 5.407], [6.499, 6.269, 8.377], [3.606, 2.222, 10.139], [4.184, 0.282, 5.829], [2.167, 3.931, 5.948], [1.025, 5.822, 9.421], [8.343, 9.506, 7.846], [10.048, 2.59, 7.281], [7.672, 6.816, 9.355], [5.096, 1.468, 12.248], [9.527, 10.202, 8.743], [7.806, 5.708, 10.504], [0.786, 3.398, 5.245], [3.506, 5.07, 11.342], [1.324, 0.751, 13.239], [9.927, 9.386, 10.044], [4.101, 8.137, 10.161], [0.748, 6.007, 11.009], [2.064, 4.099, 7.583], [3.447, 9.409, 9.38], [3.222, 8.095, 12.715], [1.741, 9.798, 5.609], [8.67, 4.363, 10.74], [8.673, 8.107, 7.051], [3.147, 9.31, 7.807], [0.562, 7.583, 11.334], [8.655, 7.664, 15.429], [7.365, 8.822, 11.65], [3.262, 2.797, 5.544], [2.335, 5.307, 8.654], [7.358, 8.18, 10.161], [5.823, 8.476, 12.202], [3.736, 2.185, 11.755], [7.467, 10.448, 11.596], [0.245, 10.005, 6.143], [4.1, 3.456, 23.762], [5.379, 3.28, 20.119], [0.884, 5.304, 18.448], [1.659, 3.455, 23.822], [9.191, 1.756, 19.755], [2.808, 5.205, 23.396], [9.308, 8.704, 21.808], [0.616, 10.386, 18.286], [0.22, 6.954, 22.298], [9.349, 10.46, 23.758], [5.17, 6.824, 20.19], [3.431, 3.002, 17.536], [0.246, 8.255, 17.714], [7.398, 1.103, 19.552], [8.008, 5.745, 13.46], [9.348, 3.459, 23.76], [6.907, 3.457, 23.815], [2.807, 1.705, 23.395], [6.588, 1.707, 21.997], [6.401, 8.838, 18.725], [8.054, 5.206, 23.389], [4.452, 4.972, 19.626], [1.658, 10.453, 23.821], [0.221, 3.456, 22.292], [9.311, 1.713, 21.804], [1.493, 3.172, 18.491], [4.027, 1.767, 19.598], [4.952, 10.542, 20.208], [2.881, 3.665, 19.861], [2.661, 7.296, 15.876], [2.807, 8.704, 23.398], [3.693, 4.589, 15.328], [1.902, 7.037, 17.69], [5.47, 6.957, 22.288], [6.584, 5.207, 21.998], [8.055, 8.706, 23.39], [8.295, 3.598, 19.128], [7.561, 4.028, 17.284], [4.06, 1.707, 21.81], [5.298, 6.458, 14.307], [6.908, 6.957, 23.813], [4.101, 10.459, 23.767], [6.739, 10.655, 18.031], [4.059, 8.711, 21.811], [4.6, 8.647, 19.659], [8.057, 1.707, 23.387], [1.336, 1.706, 22.006], [0.223, 10.454, 22.291], [5.859, 4.881, 17.993], [9.593, 5.145, 19.48], [4.732, 0.639, 17.736], [5.47, 3.456, 22.289], [7.284, 1.986, 16.889], [2.161, 1.247, 19.114], [0.123, 3.398, 20.138], [1.334, 5.207, 22.01], [1.66, 6.954, 23.828], [4.103, 6.957, 23.764], [10.439, 10.596, 20.147], [6.908, 10.458, 23.816], [4.369, 9.23, 15.022], [2.819, 8.379, 18.833], [9.305, 5.213, 21.805], [4.056, 5.211, 21.808], [9.349, 6.956, 23.769], [1.417, 3.482, 16.192], [1.336, 8.701, 22.009], [3.633, 10.781, 16.048], [5.469, 10.458, 22.292], [4.865, 5.811, 16.416], [3.545, 5.867, 18.006], [6.586, 8.708, 21.999], [6.266, 8.425, 14.843], [10.393, 1.792, 18.013], [0.098, 3.639, 14.82], [8.68, 7.891, 17.915], [9.348, 7.095, 19.738], [8.9, 10.054, 17.838], [1.992, 10.278, 16.855], [2.315, 8.337, 14.326], [9.387, 7.048, 13.971], [7.183, 1.921, 13.776], [8.775, 5.588, 17.607], [9.036, 3.319, 15.657], [10.432, 5.288, 14.31], [0.356, 1.9, 13.915], [5.944, 7.505, 16.582], [7.884, 3.303, 11.669], [6.864, 10.208, 15.892], [6.314, 4.82, 13.606], [8.276, 1.244, 15.252], [3.443, 1.994, 15.095], [6.454, 4.562, 15.602], [6.835, 1.651, 11.677], [8.431, 8.253, 12.721], [0.63, 7.867, 14.076]]}, "run_times": ["melt and quench of 2 cells with the learned potential PET-MAD, 64 runs (168 atoms): 2,137 to 4,847 s each on 4 vCPUs (AMD EPYC, Intel Xeon).", "r²SCAN relaxation, 127 runs (168 atoms): 443 to 2,405 s each on 16 vCPUs (AMD EPYC, Intel Xeon).", "HSE06 single point, 4 runs (168 atoms): 873 to 1,854 s each on 16 vCPUs (AMD EPYC, Intel Xeon)."]}